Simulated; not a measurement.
{"material": "amorphous Al₇₃Si₂₇ oxide", "nominal_atomic_percent": {"Al": 27.7, "O": 62.05, "Si": 10.25}, "how_its_cells_were_made": "The learned potential PET-MAD-S 1.6 cooled 6 melts of about 101 atoms (starting temperature 3500 to 4100 K) at 77 to 90 K/ps, with its pressure corrected to DFT's, to 45% of their starting temperature, and then to 300 K in a few ps. VASP, in r²SCAN+rVV10 without spin, then relaxed each glass's atoms and volume at 0 K. Springs kept the hot anions from pairing. So fast a quench leaves more disorder than a real glass has, and the composition may really crystallise or unmix.", "cell": "Number 4 of 6. One cell's values scatter about the glass's.", "atoms_in_the_cell": {"Al": 28, "O": 62, "Si": 10}, "structure": {"method": "A learned potential's quench, last relaxed in r²SCAN+rVV10 by our DFT code.", "cubic_cell_side_angstrom": 10.545, "positions_angstrom": {"Al": [[1.54, 4.4, 8.01], [7.31, 0.83, 1.28], [3.06, 8.86, 10.5], [2.65, 1.26, 9.39], [10.49, 2.85, 2.05], [9.97, 5.18, 10.52], [2.29, 6.76, 8.96], [7.49, 3.65, 0.96], [1.85, 0.25, 1.72], [7.37, 6.15, 7.54], [5.14, 8.11, 8.18], [1.46, 9.84, 7.93], [1.96, 5.32, 0.58], [8.08, 4.33, 3.61], [8.28, 8.58, 8.69], [7.97, 0.82, 8.89], [1.42, 6.32, 3.5], [10.25, 10.51, 0.09], [2.91, 4.13, 5.25], [7.28, 6.53, 1.43], [10.3, 7.79, 0.73], [3.92, 6.86, 1.66], [0.43, 1.91, 7.77], [9.89, 10.09, 6.43], [3.26, 1.21, 3.94], [3.64, 1.33, 6.58], [4.61, 2.37, 1.17], [10.46, 7.1, 6.76]], "O": [[5.84, 10.46, 1.09], [6.55, 7.98, 0.85], [8.11, 6.08, 3.15], [8.93, 6.51, 0.62], [4.32, 3.98, 1.75], [4.85, 2.23, 7.3], [4.07, 4.77, 4.24], [6.78, 9.81, 4.77], [2.29, 10.29, 3.49], [3.97, 6.76, 8.08], [9.51, 8.86, 10.02], [5.85, 5.8, 6.66], [1.84, 2.63, 8.54], [1.23, 6.2, 7.52], [2.79, 0.08, 0.2], [0.7, 0.61, 6.68], [7.05, 9.81, 9.42], [6.4, 2.33, 1.19], [8.51, 8.53, 3.2], [1.33, 4.91, 4.65], [8.89, 7.17, 7.58], [0.5, 1.33, 1.31], [8.77, 3.42, 2.22], [8.66, 10.13, 7.71], [9.19, 4.2, 4.92], [0.41, 8.77, 6.93], [8.69, 3.82, 10.24], [8.65, 0.84, 0.06], [2.42, 4.99, 9.46], [9.24, 2.16, 8.19], [4.22, 2.16, 9.93], [3.39, 8.57, 1.93], [3.25, 4.57, 6.91], [6.74, 7.48, 8.55], [10.38, 4.5, 8.81], [0.71, 0.46, 9.19], [5.19, 9.12, 6.79], [6.77, 2.11, 9.02], [5.18, 4.35, 8.73], [0.75, 6.54, 10.44], [6.65, 5.08, 0.82], [3.43, 1.53, 2.25], [0.71, 9.35, 1.17], [8.04, 0.54, 2.78], [0.61, 3.39, 6.52], [4.4, 0.47, 5.17], [4.47, 8.73, 4.22], [3.28, 7.02, 0.05], [2.11, 8.56, 9.0], [4.7, 8.97, 9.72], [0.47, 2.71, 3.73], [2.49, 5.9, 2.17], [2.87, 2.34, 5.24], [7.94, 4.54, 7.74], [0.01, 6.99, 2.6], [0.57, 4.23, 1.07], [9.35, 10.3, 4.86], [2.99, 0.31, 7.86], [9.91, 6.95, 5.07], [5.29, 6.32, 2.56], [2.12, 7.71, 4.22], [6.41, 3.99, 3.51]], "Si": [[3.03, 8.8, 3.52], [5.31, 2.72, 8.74], [5.29, 9.61, 5.29], [9.27, 7.16, 3.62], [0.16, 3.71, 4.96], [8.94, 3.72, 8.63], [8.15, 9.97, 3.9], [4.6, 5.31, 7.54], [6.06, 9.27, 0.06], [5.07, 4.73, 2.99]]}}, "density": {"method": "The volume that VASP's r²SCAN+rVV10 gave after the learned potential's quench.", "known_error": "It was 4% from the measured density (root mean square) in 45 oxide glasses and dense films.", "g_per_cm3": 2.87}, "thermal_conductivity": {"method": "Calculated by the harmonic theory of Allen and Feldman, in r²SCAN+rVV10 without spin, by our plane-wave PAW DFT code. That relaxed the cell's atoms again at its volume, to 0.003 eV/Å, and found its force constants by perturbation theory, at 500 eV and Γ. They were interpolated to 4×4×4 wavevectors, with the long-ranged forces of the Born charges. A mode's diffusivity sums its couplings to the others by the heat flux, and we gave that sum's delta function a Gaussian's standard deviation of 1.5 meV, which is four spacings of the lower half of the modes. The modes have Bose–Einstein statistics, and the structure is frozen at every temperature. Anharmonicity, the long free paths of sound waves, any electrons' heat and a film's interfaces are left out.", "known_error": "It usually reads low, and it failed its check on films. For about 55 bulk oxide glasses at room temperature, it gave a median 0.8 of the measured value, and 0.65 to 1.1 for eight in ten. About a quarter of those were measured as diffusivities, which we multiplied by our own heat capacities. For 19 oxide and nitride films the median was 0.8 too, but that range was 0.5 to 1.6, and it predicted the changes between one laboratory's films no better than assuming none. In–Zn and In–Ga–Zn oxides read 0.45 to 0.75, and no oxide of Hf or Zr could be checked. Other temperatures are nearly unchecked, and the cold values can be much lower still, as Si₃N₄'s was at 100 K.", "at_300_k_w_per_m_k": 1.22, "along_x_y_and_z_at_300_k_w_per_m_k": [1.26, 1.32, 1.07], "by_temperature_w_per_m_k": {"100 K": 0.491, "150 K": 0.757, "200 K": 0.959, "250 K": 1.11, "300 K": 1.22, "400 K": 1.36, "500 K": 1.44, "600 K": 1.5}}, "dielectric_response": {"method": "Perturbation theory in r²SCAN+rVV10 by our DFT code, on a shifted 2×2×2 mesh, with the ions' part from the harmonic modes at Γ. One soft mode can dominate that part in a cell.", "known_error": "These weren't themselves checked against measurements. In 356 oxide cells both constants were a median 2% above those of a method in VASP, whose static constant erred by about 25% against measured oxides. That one was 1.6 to 1.8 times too high for five of nine films with much La or Zr, and only 0.4 to 0.6 of the four highest measured constants, those of Nb₂O₅, SrTa₂O₆, LaLuO₃ and a bismuth borate.", "electronic_dielectric_constant": 2.6, "static_dielectric_constant": 6.71, "mean_born_charges_e": {"Al": 2.75, "O": -1.75, "Si": 3.18}}, "run_times": ["r²SCAN+rVV10 relaxation, perturbation theory with a field and Allen–Feldman sums in our DFT code (100 atoms): 339 s on 16 vCPUs (AMD EPYC)."]}